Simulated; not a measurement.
{"formula": "HfNiPd6", "space_group": "P4/mmm", "property": "altermagnetism and spin splitting", "method": {"name": "r²SCAN", "program": "dft", "known_error": "Its classing of a given order agreed with a second analysis for all 137 antiferromagnets in our tests, so it is as sure as the calculated order and structure."}, "notes": ["The values leave out spin–orbit coupling.", "The remaining notes are on the crystal's structure and ground state.", "A non-collinear magnetic order, of which none was calculated, may be lower.", "r²SCAN can give a metal moments that are too large, or that the real one lacks, and can choose the wrong order."], "values": {"is_altermagnet": false, "largest_spin_moment_within_a_sphere_μB": 1.28}, "structure": {"cell": {"a": 5.55, "c": 3.905}, "sites": [["Hf", "1a", 0, 0, 0], ["Ni", "1c", 0.5, 0.5, 0], ["Pd", "2f", 0, 0.5, 0], ["Pd", "4k", 0.2537, 0.2537, 0.5]], "relaxed_in": "r²SCAN", "starting_structure": "a calculated one from the Alexandria database"}, "ground_state": {"method": "r²SCAN", "program": "dft", "energy_above_hull_meV_per_atom": 49, "magnetic_order": "antiferromagnetic"}, "notes_on_the_results": {"notes": ["In the calculated order, spins are parallel out to 3.91 Å, and opposed in all of the Ni–Ni pairs at 5.55 Å and in all at 6.79 Å. The real crystal's pattern can be another.", "It isn't an altermagnet, since a translation takes one spin's atoms to the other's, which makes the two spins' bands the same at every k-point. None of the orders that were searched is one."]}}